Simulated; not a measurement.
{"formula": "CoS2", "space_group": "Pnnm", "property": "optical response and colour of a metal", "method": {"name": "r²SCAN", "program": "dft", "known_error": "In our tests on 21 metals, its reflectance near 633 nm missed the measured one by 4 percentage points in the median, but by 19 to 28 in copper, TiN and AuAl₂, and in an earlier test by 38 in VN."}, "notes": ["The spectrum is that of independent particles, without local fields or spin–orbit coupling. The free electrons' damping isn't calculated, but taken as 0.1 eV. The transitions between bands are smeared by 0.1 eV, and their lifetimes, which would smooth peaks and dips, are left out.", "A reflectance is a flat surface's at normal incidence, and the colour is that of its mirror reflection in daylight. They and ε are means over polarisations. The film is free-standing and has that mean ε, and the sunlight is AM1.5G. The sphere is far smaller than the wavelength, and a value for a range is a mean over photon energy.", "These are the figures of the magnetic order that is given, and can change much with that order. The plasma energy and colour can be far off if the moments are false.", "The lowest plasmon is taken as the first energy at which ε₁ rises through zero with an ε₂ under 2, or under 5 if that zero is sharp. The strongest peak of energy loss can lie far higher. Over 8 eV ε₁ often grazes zero, so the plasmon can be many eV wide, and another zero could have counted. Its energy hasn't been tested against measurement.", "The remaining notes are on the crystal's structure and ground state.", "Without a U, r²SCAN can turn an insulating sulfide or selenide with moments into a metal, as r²SCAN did GaV₄S₈ in our tests, though most such metals had no gap in HSE06 either.", "r²SCAN can give a metal moments that are too large, or that the real one lacks, and can choose the wrong order."], "structure": {"cell": {"a": 4.521, "b": 5.491, "c": 3.478}, "sites": [["Co", "2a", 0, 0, 0], ["S", "4g", 0.1882, 0.3852, 0]], "relaxed_in": "r²SCAN", "starting_structure": "a calculated one from the Alexandria database"}, "values": {"unscreened_plasma_energy_of_free_electrons_eV": 3.28, "least_unscreened_plasma_energy_over_polarisations_eV": 3.03, "polarisation_of_plasmon_and_onset": "along a", "lowest_plasmon_eV": 21.94, "interband_onset_eV": null, "reflectance_percent": {"450 nm": 39, "550 nm": 38, "633 nm": 34, "650 nm": 33}, "permittivity_at_633_nm": {"ε1": 11, "ε2": 6.9}, "interband_ε2": {"0.5 eV": 22, "0.75 eV": 16, "1 eV": 8.8, "1.25 eV": 4.6, "1.5 eV": 3.5, "2 eV": 7.3, "3 eV": 12, "5 eV": 6.0}, "colour_CIELAB": {"L*": 68, "a*": -2, "b*": -2, "C*": 2}, "sunlight_absorbed_by_an_opaque_piece_percent": 61, "daylight_through_a_10_nm_film_percent": 38, "width_of_hyperbolic_range_eV": 0.0, "absorption_of_a_small_sphere_in_water_um2_per_um3": {"400 to 700 nm": 10, "700 to 1350 nm": 9.8}, "mean_interband_ε2_from_800_to_2500_nm": 10}, "ground_state": {"method": "r²SCAN", "program": "dft", "energy_above_hull_meV_per_atom": 0, "magnetic_order": "ferromagnetic"}, "notes_on_the_results": {"notes": ["The free electrons' plasma energy is 3.28 eV (3.6 along a, 3.0 along b and 3.1 along c). The plasmon is given for light polarised along a, where the crystal conducts best. That polarisation's ε₁ first rises through zero at 1.28 eV, but with an ε₂ of 6.7 that is too damped to count as a plasmon. The lowest zero that is sharp, or has little loss, is the plasmon at 21.94 eV.", "Up to 8 eV, the mean ε₂ of the transitions between bands has a local peak of 12 at 3.0 eV. For light polarised along a, the ε₂ of the transitions between bands is already over 1 at 0.3 eV, the lowest energy that is looked at, so no onset is given. A clear window, in which it stays under 1 just above the plasmon, is looked for only where the plasmon lies under 5 eV.", "At 633 nm, depending on the polarisation, it reflects 37% along a, 34% along b and 33% along c, a contrast of 4 points.", "Between 0.5 and 5 eV, a small sphere of it in water absorbs with its most prominent peak at 4.92 eV, where its cross-section for each volume is 56 μm² per μm³ and ε is 0.96 + 6.0i for the polarisation that absorbs most. The sphere's plasmon needs ε₁ near −3.5 and a small ε₂.", "From 7.62 eV to 8 eV, the highest that is looked at, ε₁ is negative for one polarisation and positive for another, and that is the widest of several such stretches. But to count as hyperbolic it has to be larger in size than ε₂ in both, and no such range is 0.05 eV wide. Within that stretch it comes nearest at 7.84 eV, where ε is −0.81 + 7.8i along a, 1.5 + 6.2i along b and 2.0 + 5.7i along c."]}, "run_times": {"this_property": ["r²SCAN single point with independent-particle optics (6 atoms, 980 k-points, 245-point k-mesh for the optics, 70 bands, k·p interpolation between the k-points, spin-polarised): 72 s on 4 vCPUs (AMD EPYC)."]}}